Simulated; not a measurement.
{"formula": "Bi3PS3", "space_group": "P2_1/m", "property": "spin–orbit splittings at the band edges", "method": {"name": "r²SCAN with spin–orbit coupling", "program": "dft", "known_error": "In our tests on 11 semiconductors with no atom heavier than tellurium, r²SCAN's split-off energies were typically 5% under the measured ones (in Carrier and Wei, arXiv:cond-mat/0403409), while its gaps are usually too narrow, and its spin splittings have had only one test against measurement (Sakano et al., arXiv:1205.3005)."}, "notes": ["The bands, and so the gap, were made self-consistent with spin–orbit coupling, with no atom moved.", "The remaining notes are on the crystal's structure and ground state.", "Without spin–orbit coupling, the gap in r²SCAN+rVV10 of a compound of Pb, Bi or Po can be far wider than the real one, as it is in PbTe and Bi₂Te₃.", "With spin–orbit coupling a gap in r²SCAN+rVV10 is usually too narrow, so it needn't be nearer the real one than the gap without."], "caution": "The crystal's structure or ground state is in some doubt; see the notes after the results.", "values": {"r²SCAN_gap_without_the_coupling_eV": 0.67, "r²SCAN_gap_with_the_coupling_eV": 0.0}, "structure": {"cell": {"a": 8.073, "b": 4.076, "c": 11.437, "beta": 99.78}, "sites": [["Bi", "2e", 0.0944, 0.25, 0.3549], ["Bi", "2e", 0.2275, 0.25, 0.8982], ["Bi", "2e", 0.5968, 0.25, 0.3552], ["P", "2e", 0.1687, 0.25, 0.6498], ["S", "2e", 0.0255, 0.25, 0.1279], ["S", "2e", 0.5409, 0.25, 0.124], ["S", "2e", 0.6688, 0.25, 0.6258]], "relaxed_in": "r²SCAN+rVV10", "starting_structure": "a calculated one from the Alexandria database"}, "ground_state": {"method": "r²SCAN+rVV10", "program": "dft", "energy_above_hull_meV_per_atom": 71, "magnetic_order": "none"}, "notes_on_the_results": {"notes": ["With the coupling any gap is under 0.05 eV in this functional, so there are no band edges to tell of.", "HSE06 with the coupling keeps a gap, of 0.09 eV.", "The remaining notes are on the crystal's structure and ground state.", "The crystal's relaxation moved far from the starting structure."]}, "run_times": {"this_property": ["r²SCAN single point, 2 runs (14 atoms): 10 s (24 k-points) and 16 s (100 k-points) on 4 vCPUs (AMD EPYC).", "r²SCAN single point with band energies, 3 runs (14 atoms, 60 k-points): from 9 s (bands at 52 k-points) to 17 s (bands at 136 k-points) on 16 vCPUs (AMD EPYC), summing to 36 s.", "r²SCAN single point with band energies (14 atoms, 60 k-points, bands at 11 k-points): 18 s on 4 vCPUs (AMD EPYC).", "r²SCAN+SOC single point with band energies (14 atoms, 48 k-points, with a search for the band edges over many further k-points): 24 s on 16 vCPUs (AMD EPYC).", "Together these used 19 vCPU-minutes."]}}